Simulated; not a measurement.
{"formula": "Hf9W4S", "space_group": "P6_3/mmc", "property": "electric field gradients and quadrupole couplings", "method": {"name": "r²SCAN", "program": "dft", "known_error": "In our tests on 74 crystals, 83 quadrupole couplings of various elements lay typically 10% from the measured ones, and within 25% four times in five, though small ones can be far off."}, "notes": ["The gradients are for atoms at rest. Vzz is the tensor's principal value of largest size. A coupling is the size of eQVzz/h, for the isotope's tabulated quadrupole moment Q (Stone, IAEA, INDC(NDS)-0833, 2021). A site's number counts its element's sites in the structure's order.", "Spin–orbit coupling is left out, which can move the gradients at and beside Hf and W. In our tests it moved some heavy elements' by next to nothing, and Bi's in Bi₂Se₃ by over half.", "We haven't compared a gradient at W1 and W2 with measurement, so the known error doesn't cover it."], "structure": {"cell": {"a": 8.678, "c": 8.552}, "sites": [["Hf", "6h", 0.5446, 0.0892, 0.25], ["Hf", "12k", 0.1956, 0.3912, 0.0516], ["W", "2a", 0, 0, 0], ["W", "6h", 0.8896, 0.7792, 0.25], ["S", "2c", "1/3", "2/3", 0.25]], "relaxed_in": "r²SCAN", "starting_structure": "a calculated one from the Materials Project"}, "values": {"sites": {"Hf1": {"Vzz_1e21_V_per_m2": -43.8, "asymmetry": 0.27, "isotope": "177Hf", "quadrupole_coupling_size_MHz": 3570, "highest_NQR_line_MHz": 759}, "Hf2": {"Vzz_1e21_V_per_m2": -10.5, "asymmetry": 0.18, "isotope": "177Hf", "quadrupole_coupling_size_MHz": 852, "highest_NQR_line_MHz": 182}, "W1": {"Vzz_1e21_V_per_m2": 7.98, "asymmetry": 0.0}, "W2": {"Vzz_1e21_V_per_m2": -8.18, "asymmetry": 0.6}, "S": {"Vzz_1e21_V_per_m2": -2.65, "asymmetry": 0.0, "Vzz_axis": "along c", "isotope": "33S", "quadrupole_coupling_size_MHz": 4.44, "highest_NQR_line_MHz": 2.22}}}, "ground_state": {"method": "r²SCAN", "program": "dft", "energy_above_hull_meV_per_atom": 14, "magnetic_order": "none"}, "notes_on_the_results": {"notes": ["By Löwdin's projections, S's p orbital along the axis of Vzz holds 1.56 electrons, and the two across it 1.51 each on average. These counts move charge from anions to cations, so they compare only between sites with like neighbours, and to about 0.03 electron. In our tests an imbalance of under 0.2 electron followed the gradient poorly.", "At Hf1, Hf2, W1 and W2, a coarser mesh of k-points may change the gradient by up to a quarter, or by 0.04 × 10²¹ V/m² where it is small."]}, "run_times": {"this_property": ["r²SCAN single point with electric field gradients, 2 runs (28 atoms): 25 s (5×5×5 k-mesh) and 40 s (6×6×6 k-mesh) on 16 vCPUs (AMD EPYC).", "r²SCAN single point (28 atoms, 6×6×6 k-mesh): 71 s on 16 vCPUs (AMD EPYC).", "Together these used 36 vCPU-minutes."]}}